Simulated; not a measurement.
{"formula": "YMnInTe3", "space_group": "Cmcm", "property": "band gap", "method": {"name": "HSE06, without phonons or spin–orbit coupling, but for the values that name the coupling", "program": "dft", "known_error": "In our tests on eight chalcogenides of divalent manganese, HSE06 missed the measured gap by 0.3 eV on average, and was about 1 eV too narrow in the one oxide."}, "notes": ["Whether the gap is direct is judged in the zone of the magnetic cell, which is twice as large as the crystal's primitive cell and folds its bands.", "That is with the moments along c, and is only an estimate, since a magnet's band edges may be other states in the two methods.", "The remaining notes are on the crystal's structure and ground state.", "r²SCAN+rVV10 can choose the wrong magnetic order, or give one to a crystal that really has none."], "structure": {"cell": {"a": 4.351, "b": 15.004, "c": 11.546}, "sites": [["Y", "4a", 0, 0, 0], ["Mn", "4c", 0, 0.4632, 0.25], ["In", "4c", 0, 0.7565, 0.25], ["Te", "4c", 0, 0.0748, 0.25], ["Te", "8f", 0, 0.3614, 0.0584]], "relaxed_in": "r²SCAN+rVV10", "starting_structure": "a calculated one from the Open Quantum Materials Database"}, "values": {"band_gap_eV": 1.47, "gap_type": "indirect", "least_direct_gap_eV": 1.56, "band_gap_with_spin_orbit_eV": 1.41}, "ground_state": {"method": "r²SCAN+rVV10", "program": "dft", "energy_above_hull_meV_per_atom": 31, "band_gap_eV": 1.08, "band_gap_with_spin_orbit_eV": 1.02, "magnetic_order": "antiferromagnetic"}, "notes_on_the_results": {"notes": ["The gap with spin–orbit coupling is HSE06's, less the 0.06 eV that the coupling takes from the gap in r²SCAN+rVV10 on this structure."]}, "run_times": {"this_property": ["HSE06 single point with band energies (24 atoms, 12 k-points, bands at 8 k-points, spin-polarised): 88 s on 32 vCPUs (AMD EPYC).", "PBEsol+U single point (24 atoms, 4 k-points, spin-polarised): 13 s on 4 vCPUs (AMD EPYC).", "HSE06 single point (24 atoms, 12 k-points, spin-polarised): 79 s on 32 vCPUs (Intel Xeon).", "Together these used 90 vCPU-minutes."]}}